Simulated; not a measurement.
{"formula": "Ag3BO3", "space_group": "P6_3/mmc", "property": "plasma frequency and Fermi velocity", "method": {"name": "r²SCAN+rVV10", "program": "The DFT code and BoltzTraP2 26.3.1", "known_error": "In our tests on 28 metals, its plasma frequencies missed the measured ones by 13% in the median and were mostly too high, most of all in the magnets Fe and FeSn, at 1.7 and 2.6 times the measured."}, "notes": ["BoltzTraP2 interpolated the bands from 240 irreducible k-points. The sums over the Fermi surface are at 300 K, without spin–orbit coupling. The plasma frequency is Drude's, unscreened. All electrons are taken to have one mean free path λ, which isn't calculated. Correlations that make electrons heavier are left out.", "The remaining notes are on the crystal's structure and ground state.", "r²SCAN+rVV10 puts Cu's and Ag's filled d levels too high, so such a compound's gap is typically 0.8 to 1.5 eV too narrow, and can close."], "caution": "Some of these results are doubtful; see the notes after them.", "structure": {"cell": {"a": 6.466, "c": 5.252}, "sites": [["Ag", "6h", 0.8248, 0.6496, 0.25], ["B", "2c", "1/3", "2/3", 0.25], ["O", "6h", 0.2108, 0.4216, 0.25]], "relaxed_in": "r²SCAN+rVV10", "starting_structure": "a calculated one from the Alexandria database"}, "values": {"plasma_frequency_eV": 0.93, "rms_fermi_velocity_1e5_m_per_s": 2.12, "resistivity_times_mean_free_path_1e-16_ohm_m2": 193, "lowest_plasma_frequency_eV": 0.84, "highest_plasma_frequency_eV": 0.97, "resistivity_times_mean_free_path_along_best_axis_1e-16_ohm_m2": 161, "resistivity_times_mean_free_path_along_worst_axis_1e-16_ohm_m2": 214}, "ground_state": {"method": "r²SCAN+rVV10", "program": "dft", "energy_above_hull_meV_per_atom": 93, "magnetic_order": "none"}, "notes_on_the_results": {"notes": ["The plasma frequency is 0.97 eV in the ab plane and 0.84 along c, with a root mean square of 0.93. On their own k-mesh, these sums have 0.10 states per eV and atom at the Fermi level.", "The resistivity times λ is 214 × 10⁻¹⁶ Ω m² in the ab plane and 161 along c, with a harmonic mean of 193.", "In this method it has few carriers, whose number rests on a slight overlap of the bands, so these figures are only rough.", "The remaining notes are on the crystal's structure and ground state.", "The crystal's strongest bonds, judged by their lengths, formed layers before its relaxation, and now form a three-dimensional network.", "Another structure of this formula, a measured one (COD 1509894) in space group R-3c, lies 87 meV per atom below the crystal."]}, "run_times": {"this_property": ["r²SCAN+rVV10 single point with band energies, 5 runs (14 atoms, 288 k-points): from 9 s (bands at 98 k-points) to 18 s (bands at 320 k-points) on 16 vCPUs (Intel Xeon), summing to 63 s.", "BoltzTraP2, band interpolation and Boltzmann transport, 3 runs (14 atoms, 3 bands): from 3 s (40 irreducible k-points) to 4 s (240 irreducible k-points) on 4 vCPUs, summing to 10 s.", "Together these used 17 vCPU-minutes."]}}